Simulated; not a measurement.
{"formula": "Cs5Sb2Br2", "space_group": "Cmce", "property": "relaxed structure and formation energy", "method": {"name": "r²SCAN+rVV10", "program": "dft", "known_error": "On compounds with a large volume per atom in our tests, it missed measured formation enthalpies by 0.06 eV per atom and volumes by 1.7% on average. Its competing phases and elements may have used any of our builds. Put on one zero, their energies agreed within 0.13 meV per atom in nine of ten, but about one magnetic run in fifty ended in another state."}, "notes": ["A learned potential took the relaxation's first steps, and DFT finished it. No distortion of lower symmetry was looked for, except any that an order of spins or orbitals brings, so the crystal may be unstable against one.", "The values with spin–orbit coupling rest on a further run, with no atom moved and the spins started along c. All the others leave it out.", "The hull is built from a list of measured and predicted phases of these elements, in the same method. Most of those were relaxed by a learned potential and then loosely by DFT, which in a few left the potential's cell as it was.", "A label such as Cs1 counts that element's sites, in the structure's order.", "The formation energy is relative to bcc Cs, rhombohedral Sb and solid Br₂.", "Our list of phases has no other structure of this formula, so none was compared.", "Its gap is called direct or indirect in the zone of the magnetic cell, which is twice as large as the crystal's primitive cell and folds its bands.", "r²SCAN+rVV10 can choose the wrong magnetic order, or give one to a crystal that really has none."], "caution": "Some of these results are doubtful; see the notes after them.", "structure": {"cell": {"a": 18.934, "b": 9.42, "c": 9.451}, "sites": [["Cs", "4a", 0, 0, 0], ["Cs", "16g", 0.1463, 0.1754, 0.3269], ["Sb", "8f", 0, 0.104, 0.6043], ["Br", "8d", 0.2022, 0, 0]], "relaxed_in": "r²SCAN+rVV10", "before_relaxation": {"source": "a calculated one from the Alexandria database", "space_group": "Cmce", "cell": {"a": 19.364, "b": 9.657, "c": 9.691}, "sites": [["Cs", "4a", 0, 0, 0], ["Cs", "16g", 0.1432, 0.1751, 0.3281], ["Sb", "8f", 0, 0.103, 0.6034], ["Br", "8d", 0.2019, 0, 0]]}}, "values": {"formation_energy_eV_per_atom": -1.232, "energy_above_hull_meV_per_atom": 29, "cohesive_energy_eV_per_atom": 2.62, "band_gap_eV": 0.28, "gap_is_direct": false, "least_direct_gap_eV": 0.3, "density_g_per_cm3": 4.21, "volume_Å3_per_atom": 46.82, "magnetic_order": "antiferromagnetic", "kind_of_order_is_decided_in_this_method": true, "net_moment_μB_per_formula_unit": 0.0, "formation_energy_with_spin_orbit_eV_per_atom": -1.237, "band_gap_with_spin_orbit_eV": 0.29, "dimensions_of_bonding": 3, "is_polar": false, "nearest_neighbours_Å": {"Sb–Sb": 2.78, "Cs–Br": 3.63}, "neighbours": {"Cs1": "2 Br at 3.83 Å and 4 Sb (2 at 3.86 and 2 at 3.87 Å)", "Cs2": "3 Br (1 at 3.63, 1 at 3.66 and 1 at 3.69 Å) and 3 Sb (1 at 3.87, 1 at 3.88 and 1 at 4.05 Å)", "Sb": "1 Sb at 2.78 Å and 8 Cs at 3.86 to 4.05 Å", "Br": "7 Cs at 3.63 to 3.83 Å"}, "lowest_mixture_of_other_formulas": [{"formula": "CsBr", "space_group": "Pm-3m", "share_of_atoms": 0.444, "formation_energy_eV_per_atom": -2.06, "structure_is_from": "the Materials Project"}, {"formula": "Cs5Sb4", "space_group": "C2/m", "share_of_atoms": 0.333, "formation_energy_eV_per_atom": -0.626, "structure_is_by_analogy": true}, {"formula": "Cs2Sb", "space_group": "Pnma", "share_of_atoms": 0.222, "formation_energy_eV_per_atom": -0.616, "structure_is_from": "the Materials Project"}], "energy_above_that_mixture_meV_per_atom": 29}, "notes_on_the_results": {"notes": ["The relaxed crystal is itself among the listed phases, one from Alexandria.", "Spin–orbit coupling changes the gap by at most a third, and on average narrows the direct gaps by under a third of the least one, so the bands are taken not to be inverted by it. Its band edges weren't searched for again with spin–orbit coupling, so its gap with that may be too wide.", "In r²SCAN+rVV10, a gap as narrow as this crystal's is often half the real one, or less."]}, "run_times": {"relaxation_and_ground_state": ["The learned potential PET-MAD, first guess at the structure, which DFT may not use (18 atoms): 10 s on 4 vCPUs (Intel Xeon).", "r²SCAN+rVV10 single point, 14 runs: from 14 s (18 atoms, 3×3×3 k-mesh, spin-polarised) to 58 s (36 atoms, 18 k-points, spin-polarised, light settings) on 16 vCPUs (Intel Xeon), summing to 8.3 min.", "r²SCAN+rVV10 relaxation, 3 runs (spin-polarised): from 57 s (18 atoms, 48 k-points, 6 steps) to 1.9 min (36 atoms, 72 k-points, 4 steps) on 16 vCPUs, summing to 3.9 min.", "r²SCAN+rVV10 single point with band energies, 3 runs (36 atoms, spin-polarised): from 67 s (12 k-points, bands at 12 k-points) to 8.7 min (72 k-points, bands at 74 k-points) on 16 vCPUs (Intel Xeon), summing to 14 min.", "r²SCAN+rVV10+SOC single point with band energies (36 atoms, 12 k-points, bands at 12 k-points): 4.0 min on 16 vCPUs (Intel Xeon).", "Together these used 8.2 vCPU-hours."]}}